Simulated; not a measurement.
{"formula": "Tl3Bi2InS6", "space_group": "C2/m", "property": "effective masses", "method": {"name": "r²SCAN+rVV10 without spin–orbit coupling or phonons, as the bare bands' conductivity masses, averaged over each edge's carriers at 300 K", "program": "The DFT code and BoltzTraP2 26.3.1", "known_error": "Without spin–orbit coupling, masses in compounds of Tl, Pb, Bi, Po or At can be far off, and in our tests on two lead chalcogenides were about four times the measured ones or more."}, "notes": ["A carrier's mass is the harmonic mean over directions.", "The distance to the next band is the least at one k-point, among the states within 0.1 eV of the edge.", "Spin–orbit coupling on its heavy atoms can change the masses markedly.", "Coordinates of k are in the reciprocal axes of the conventional cell.", "The remaining notes are on the crystal's structure and ground state.", "The ground state's two gaps alone don't show whether spin–orbit coupling has inverted the bands.", "Without spin–orbit coupling, the gap in r²SCAN+rVV10 of a compound of Pb, Bi or Po can be far wider than the real one, as it is in PbTe and Bi₂Te₃.", "With spin–orbit coupling a gap in r²SCAN+rVV10 is usually too narrow, unless the bands are inverted, so it needn't be nearer the real one than the gap without."], "values": {"electron_mass_mₑ": 0.24, "electron_masses_by_direction_mₑ": {"at 10° from [101]": 0.19, "along b": 0.27, "at 16° from [10−1]": 0.29}, "electron_density_of_states_mass_mₑ": 0.41, "effective_density_of_conduction_states_at_300_K_per_cm3": 6.6e+18, "conduction_bottom_at": "zone-boundary point k = (0.5, 0.5, −0.5)", "distance_to_the_next_conduction_band_eV": 1.0, "hole_mass_mₑ": 0.81, "hole_masses_by_direction_mₑ": {"at 8° from the normal to the ab plane": 0.54, "at 8° from a": 1.1, "along b": 1.1}, "hole_density_of_states_mass_mₑ": 2.2, "effective_density_of_valence_states_at_300_K_per_cm3": 8.3e+19, "valence_top_at": "near k = (0.09, 0.27, 0.43)", "distance_to_the_next_valence_band_eV": 0.25}, "structure": {"cell": {"a": 6.971, "b": 12.025, "c": 7.738, "beta": 107.4}, "sites": [["Tl", "2a", 0, 0, 0], ["Tl", "4g", 0, 0.3295, 0], ["Bi", "4h", 0, 0.1664, 0.5], ["In", "2d", 0, 0.5, 0.5], ["S", "4i", 0.2551, 0, 0.7111], ["S", "8j", 0.2244, 0.3427, 0.7031]], "relaxed_in": "r²SCAN+rVV10", "starting_structure": "a calculated one from the Alexandria database"}, "ground_state": {"method": "r²SCAN+rVV10", "program": "dft", "energy_above_hull_meV_per_atom": 7, "magnetic_order": "none"}, "run_times": {"this_property": ["r²SCAN+rVV10 single point with band energies, 6 runs (12 atoms, 32 k-points): from 10 s (bands at 55 k-points) to 25 s (bands at 320 k-points) on 16 vCPUs (Intel Xeon), summing to 1.9 min.", "r²SCAN+rVV10 single point with band energies (12 atoms, 32 k-points, bands at 1 k-point): 12 s on 4 vCPUs (Intel Xeon).", "BoltzTraP2, band interpolation and Boltzmann transport (12 atoms, 3 bands, 706 irreducible k-points): 25 s on 4 vCPUs (AMD EPYC).", "Together these used 33 vCPU-minutes."]}}